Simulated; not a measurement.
{"formula": "Pr4N2Te3", "space_group": "Pnma", "property": "orbital make-up of the electronic states", "method": {"name": "r²SCAN+rVV10, with Löwdin's projections of the states", "program": "our DFT code", "known_error": "In our tests on 61 crystals, our DFT code and VASP agreed within 0.05 eV on a centre and 1 point on a share nine times in ten, but another choice of orbitals often changes a share by 10 to 60% of itself, and typically moves a centre by 0.1 eV, or by 0.3 for an early metal's d and 0.7 for a metal's p."}, "notes": ["Our DFT code projects the states on free atoms' orbitals, made orthogonal by Löwdin's method, and our own script averages over energy, so counts and shares are approximate.", "A shell's centre is the mean energy of the middle 80% of its filled states, over all its element's atoms, and its marks are the means around their 10% and 90% points. Its count includes its share of the bonds, so a formally empty shell has one too.", "What a shell has below the lowest energy that is counted, as in the 2s bands of N, O and F, is left out, so its count can be short.", "Energies are from the valence-band top, and states are counted down to −12 eV, or −17 for Te 5s. A shell may have gaps between its marks, so its centre is a mean and needn't be a level. Weight in a distant band can pull a mark far out, and the centre too.", "The shares of the highest filled and the lowest empty state are means over any states that are degenerate with them. Those within 0.3 eV can differ, since a flatter band nearby can outweigh that state.", "The rest of the states lies in shells that aren't named, such as most elements' outer s, or in no orbital, as between the atoms. Most metals' empty p shells aren't projected on, so their neighbours' counts and shares take in part of that weight.", "The d shell of Pr is wide enough to take in part of the neighbours' states, so its weight in the filled states can be too high.", "These states are calculated without spin–orbit coupling, which would split Te 5p.", "The remaining notes are on the crystal's structure and ground state.", "Pr is calculated as trivalent, with its 4f electrons held in the core, so their moment and levels are left out. Its PAW file is pslibrary's, regenerated with an added f projector that was set by agreement with VASP.", "Without spin–orbit coupling, a narrow gap in r²SCAN+rVV10 of a compound of Sb, Te, Hg or Tl can be too wide as well as too narrow.", "The ground state's values with spin–orbit coupling are our DFT code's without it, plus the changes that VASP finds in r²SCAN, since our DFT code can't add it with our PAW files that hold 4f electrons in the core."], "caution": "The crystal's structure or ground state is in some doubt; see the notes after the results.", "structure": {"cell": {"a": 7.423, "b": 11.815, "c": 11.445}, "sites": [["Pr", "4c", 0.0918, 0.25, 0.1602], ["Pr", "4c", 0.2263, 0.25, 0.5304], ["Pr", "8d", 0.147, 0.0502, 0.8898], ["N", "8d", 0.0534, 0.622, 0.9669], ["Te", "4c", 0.4175, 0.25, 0.7732], ["Te", "8d", 0.0661, 0.5788, 0.6354]], "relaxed_in": "r²SCAN+rVV10", "starting_structure": "a calculated one from the Materials Project"}, "values": {"filled_shells": {"Pr 5d": {"electrons_per_atom": 1.7, "centre_eV": -2.66, "lower_mark_eV": -5.9, "upper_mark_eV": -1.5}, "N 2p": {"electrons_per_atom": 3.9, "centre_eV": -2.31, "lower_mark_eV": -3.2, "upper_mark_eV": -1.3}, "Te 5s": {"electrons_per_atom": 1.7, "centre_eV": -10.79, "lower_mark_eV": -11.1, "upper_mark_eV": -10.2}, "Te 5p": {"electrons_per_atom": 4.6, "centre_eV": -2.39, "lower_mark_eV": -3.7, "upper_mark_eV": -1.0}}, "shares_within_0.3_eV_of_the_valence_band_top_percent": {"Te 5p": 78, "Pr 5d": 12, "N 2p": 7, "the rest": 3}, "shares_within_0.3_eV_of_the_conduction_band_bottom_percent": {"Pr 5d": 78, "Te 5p": 7, "N 2p": 3, "Te 5s": 1, "the rest": 11}, "shares_of_the_highest_filled_state_percent": {"Te 5p": 78, "Pr 5d": 10, "N 2p": 9, "the rest": 3}, "shares_of_the_lowest_empty_state_percent": {"Pr 5d": 81, "N 2p": 4, "Te 5p": 4, "Te 5s": 1, "the rest": 10}}, "ground_state": {"method": "r²SCAN+rVV10", "program": "our DFT code", "energy_above_hull_meV_per_atom": 0, "magnetic_order_without_4f_moments": "none"}, "notes_on_the_results": {"notes": ["The remaining notes are on the crystal's structure and ground state.", "Learned potentials relaxed some other structures of this formula and put them higher, and DFT didn't calculate them, so one may still be lower."]}, "run_times": {"this_property": ["Our DFT code, r²SCAN+rVV10 single point with density of states (36 atoms, 36 k-points, 200-point k-mesh for the density of states): 3.2 min on 16 vCPUs (AMD EPYC)."]}}